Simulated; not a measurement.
{"formula": "TiRhPtSn", "space_group": "I-4m2", "property": "plasma frequency and Fermi velocity", "method": {"name": "r²SCAN", "program": "The DFT code and BoltzTraP2 26.3.1", "known_error": "In our tests on 28 metals, its plasma frequencies missed the measured ones by 13% in the median and were mostly too high, most of all in the magnets Fe and FeSn, at 1.7 and 2.6 times the measured."}, "notes": ["BoltzTraP2 interpolated the bands from 1881 irreducible k-points. The sums over the Fermi surface are at 300 K, without spin–orbit coupling. The plasma frequency is Drude's, unscreened. All electrons are taken to have one mean free path λ, which isn't calculated. Correlations that make electrons heavier are left out.", "These are the figures of the magnetic order that is given, and can change much with that order."], "caution": "The crystal's structure or ground state is in some doubt; see the notes after the results.", "values": {"plasma_frequency_eV": 2.82, "rms_fermi_velocity_1e5_m_per_s": 4.45, "resistivity_times_mean_free_path_1e-16_ohm_m2": 30.2, "lowest_plasma_frequency_eV": 2.59, "highest_plasma_frequency_eV": 2.92, "resistivity_times_mean_free_path_along_best_axis_1e-16_ohm_m2": 27.9, "resistivity_times_mean_free_path_along_worst_axis_1e-16_ohm_m2": 36.3, "spin_polarisation_of_current_percent": 27}, "structure": {"cell": {"a": 4.095, "c": 7.644}, "sites": [["Ti", "2a", 0, 0, 0], ["Rh", "2c", 0, 0.5, 0.25], ["Pt", "2d", 0, 0.5, 0.75], ["Sn", "2b", 0, 0, 0.5]], "relaxed_in": "r²SCAN", "starting_structure": "a calculated one from the Alexandria database"}, "ground_state": {"method": "r²SCAN", "program": "dft", "energy_above_hull_meV_per_atom": 108, "magnetic_order": "ferromagnetic"}, "notes_on_the_results": {"notes": ["The plasma frequency is 2.92 eV in the ab plane and 2.59 along c, with a root mean square of 2.82.", "The resistivity times λ is 27.9 × 10⁻¹⁶ Ω m² in the ab plane and 36.3 along c, with a harmonic mean of 30.2.", "The mean plasma frequency is 2.24 eV for the majority spin and 1.70 eV for the minority spin, which add in squares. In these sums the two spins have 0.16 and 0.09 states per eV and atom, with root-mean-square velocities of 4.42 and 4.52 × 10⁵ m/s. With one relaxation time, the current's spin polarisation is 27%, in favour of the majority spin.", "The remaining notes are on the crystal's structure and ground state.", "DFT often gives a metal weak moments that the real one lacks, so this one's may not be real."]}, "run_times": {"this_property": ["r²SCAN single point with band energies, 8 runs (4 atoms, 3,456 k-points, spin-polarised): from 17 s (bands at 114 k-points) to 29 s (bands at 941 k-points) on 16 vCPUs, summing to 3.2 min.", "BoltzTraP2, band interpolation and Boltzmann transport, 4 runs (4 atoms, 9 bands): from 9 s (114 irreducible k-points) to 38 s (1,881 irreducible k-points) on 4 vCPUs (AMD EPYC), summing to 69 s.", "Together these used 55 vCPU-minutes."]}}